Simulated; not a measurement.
{"material": "amorphous SiO₂/largely crystalline HfO₂ with an oxide layer of 50% Be and 50% Y", "family": "dipole layers between amorphous silica and largely crystalline hafnia", "design": {"dopant": "Be", "codopant": "Y", "share": 50}, "added_cations_1e14_per_cm2": {"Be": 3.63, "Y": 3.63}, "method": "Learned potentials made this structure. NEP89 quenched the two films, and PET-MAD relaxed them, and then, with every mass set to 25 u, melted the middle of the stack at 5000 K, held it at 3200 K for 4.5 ps, cooled it to 1400 K in 9 ps and then to 100 K, and relaxed it. r²SCAN at 500 eV (PAW, Γ point, dipole correction) then relaxed it for up to 12 steps, towards 0.12 eV/Å. Atoms tagged 0 stayed where the potentials put them, and those tagged 2 moved as one body. The undoped stacks' and crystalline oxides' values were calculated beforehand in the DFT code, with the same PAW files. A threshold shift is the vacuum step of a blank, which is the same stack with a layer of HfO₂, less this stack's.", "check_against_measurements": "This method missed its check: for six elements, differences between mean shifts were 0.32 V off, where 0.25 was allowed and predicting no change gives 0.44. That supports a large change's direction, and not its size. The other quantities are unchecked. No measured shift was compared for Be. Measured with Y alone, in other stacks: −0.14 V for 0.1 nm of its oxide, and −0.22 V for 0.7 nm (Zheng et al., IEEE Transactions on Electron Devices, 2022).", "limits": "There is no silicon channel, gate metal or fixed charge, and the layer was put at the interface by hand. The potentials have no explicit long-range electrostatics. PET-MAD's energies favour large dipoles more than r²SCAN's do, so it probably exaggerates differences between layers. The slab's free faces can set its gap. The melt's height is fixed by an assumed volume for each oxide, which the added thickness mostly repeats.", "note": "This is one small glass. Its step scatters from glass to glass by 0.6 to 1.2 V, depending on the layer, so only the mean of many is a prediction. A state's shares are as the DFT code divides it among the atoms, and another division would give other shares.", "zero_of_the_shifts": "The blank only adds HfO₂ to HfO₂, which should shift nothing, yet its vacuum step lies 0.26 ± 0.05 V from that of the stack with no layer, for an unknown cause. So the zero of these shifts is unsure by about that much, and those from the blank were mostly more negative than the measured ones. This layer's mean shift is negative from the blank and positive from the stack with no layer, so the calculation doesn't show which way it moves a threshold.", "threshold_shift_of_all_cells_V": {"mean": -0.148, "standard_error": 0.07, "cells": 128, "mean_from_the_stack_with_no_layer": 0.117}, "r2SCAN": {"vacuum_step_hafnia_less_silica_eV": -2.152, "slab_gap_eV": 3.864, "highest_filled_state_shares": {"O": 0.94, "Si": 0.05, "Hf": 0.0, "Y": 0.0, "Be": 0.01}, "lowest_empty_state_shares": {"O": 0.41, "Si": 0.01, "Hf": 0.54, "Y": 0.04, "Be": 0.0}, "threshold_shift_V": 0.375, "largest_force_left_eV_per_angstrom": 0.095, "dopants": {"Be": {"effective_coordination_number": 3.23, "oxygen_bond_angstrom": 1.587, "share_of_its_oxygens_on_Si": 0.62, "share_of_its_oxygens_on_Hf": 0.46}, "Y": {"effective_coordination_number": 5.48, "oxygen_bond_angstrom": 2.268, "share_of_its_oxygens_on_Si": 0.47, "share_of_its_oxygens_on_Hf": 0.68}}, "Si_O_Si_bridges": 39, "oxygens_on_one_Si": 18, "O_O_bonds": 0}, "structure_from_the_learned_potentials": {"cell_angstrom": [10.5, 10.5, 29.0], "elements": "O O Si O Si Si Si O O O O Si O O O O O O O Si O Si O Si O Si Si O O Si O Si O O O O O Si O O Si O Si Si O O Si O O O O Si Si O O O Si O Si O O O O O O O O Si O Si Si O O O O O Hf O O Hf Hf Hf O O Hf O O O O O Hf O O Hf Hf Hf Hf O O O O O Hf O Hf O O O Hf O O O O O O O Hf Hf Hf Hf Hf O Hf Hf O O O O O O Hf O O Hf O O O Hf O O Hf O O O Y Be O O Be Be O O Be O O O O Y Y O Y O", "tags": "101011100100100101101010100100100100001110111010000001001110011101100010112121111111211222211212121111211221211222221111112121111111211112211111111111111111111111", "positions_angstrom": [[3.26, 1.532, 10.193], [4.858, 1.587, 7.739], [5.013, 6.829, 9.669], [4.294, 5.002, 6.817], [9.609, 1.537, 10.95], [2.124, 1.892, 11.342], [0.774, 1.948, 15.771], [9.667, 4.363, 6.222], [8.791, 8.791, 8.365], [0.634, 2.003, 10.694], [9.619, 6.216, 7.885], [8.195, 3.984, 6.842], [4.487, 5.882, 10.825], [8.882, 0.385, 5.27], [7.023, 5.058, 6.486], [8.648, 2.806, 10.868], [2.601, 3.229, 6.006], [2.073, 0.736, 12.427], [6.347, 3.958, 10.457], [2.325, 1.642, 6.106], [7.757, 6.278, 19.126], [7.65, 1.052, 6.116], [2.85, 7.863, 13.133], [9.894, 7.629, 8.621], [5.708, 7.744, 13.096], [5.708, 5.776, 7.074], [1.197, 8.036, 6.346], [7.318, 6.041, 15.051], [0.794, 8.129, 7.943], [0.125, 5.529, 6.791], [6.056, 7.923, 10.447], [8.999, 10.402, 8.371], [2.305, 1.253, 7.71], [5.878, 4.95, 12.931], [0.942, 1.291, 5.364], [7.701, 0.554, 7.668], [5.988, 5.991, 8.662], [3.509, 1.893, 8.616], [7.381, 9.565, 12.163], [8.148, 7.194, 12.224], [6.047, 4.981, 14.488], [0.524, 9.231, 5.493], [6.762, 8.098, 11.888], [4.321, 8.397, 13.633], [1.418, 2.828, 14.565], [8.339, 3.732, 8.439], [2.661, 3.527, 13.752], [3.242, 3.494, 8.626], [4.696, 9.592, 7.182], [5.389, 7.23, 6.412], [7.774, 2.646, 6.063], [4.857, 0.524, 6.481], [4.173, 8.086, 7.09], [8.578, 5.335, 10.445], [3.883, 7.493, 8.584], [3.593, 0.827, 5.497], [7.861, 3.941, 10.008], [0.337, 8.346, 13.99], [9.31, 6.467, 11.256], [1.544, 5.079, 7.451], [6.196, 0.616, 5.583], [9.329, 0.869, 12.429], [4.116, 2.946, 14.075], [9.982, 7.508, 10.226], [0.556, 6.672, 5.725], [9.204, 0.41, 9.871], [3.225, 7.799, 19.146], [10.387, 0.167, 5.85], [2.803, 8.039, 6.229], [2.924, 4.26, 7.221], [7.978, 0.247, 13.112], [10.269, 0.291, 7.461], [5.042, 2.7, 20.477], [8.496, 0.859, 20.937], [6.114, 4.445, 21.906], [3.21, 0.719, 15.274], [1.839, 6.191, 22.883], [5.09, 6.194, 20.483], [8.311, 4.508, 17.11], [1.782, 6.161, 18.98], [3.78, 8.164, 17.214], [5.016, 1.176, 14.231], [4.414, 9.985, 13.304], [8.553, 7.988, 20.86], [9.524, 0.943, 22.661], [0.562, 0.956, 19.802], [10.01, 2.716, 18.453], [6.112, 0.945, 21.913], [8.31, 2.692, 23.007], [3.169, 7.943, 22.844], [7.002, 6.197, 21.288], [2.314, 9.607, 17.369], [0.388, 0.384, 15.496], [1.839, 9.689, 22.886], [4.114, 7.933, 21.031], [7.003, 2.694, 21.288], [1.512, 2.637, 19.184], [8.308, 6.187, 23.003], [7.556, 2.54, 19.252], [10.05, 9.692, 18.433], [3.017, 1.016, 19.17], [4.1, 8.308, 15.239], [9.526, 4.443, 22.648], [4.847, 9.914, 17.852], [3.665, 0.906, 17.172], [3.165, 0.941, 22.834], [0.088, 2.685, 21.944], [5.757, 4.698, 18.031], [7.002, 9.695, 21.291], [8.519, 4.472, 20.874], [0.736, 7.863, 19.649], [8.308, 9.689, 23.014], [0.087, 6.19, 21.947], [0.086, 9.689, 21.956], [6.112, 7.945, 21.915], [0.799, 4.438, 23.721], [4.096, 4.456, 21.023], [4.09, 0.951, 21.013], [6.768, 9.663, 17.292], [9.269, 4.533, 18.939], [1.186, 6.607, 13.596], [5.777, 7.747, 17.363], [9.524, 7.943, 22.656], [6.838, 6.084, 17.224], [3.167, 4.445, 22.833], [2.589, 6.146, 20.995], [2.571, 2.733, 21.028], [1.694, 2.149, 17.124], [8.446, 10.139, 14.593], [4.505, 2.682, 17.408], [1.507, 9.716, 19.22], [10.254, 6.198, 18.174], [0.799, 0.943, 23.73], [9.1, 0.966, 18.983], [0.738, 4.495, 19.65], [10.219, 6.0, 14.888], [2.734, 6.334, 16.954], [1.838, 2.69, 22.881], [0.798, 7.937, 23.728], [5.038, 9.695, 20.55], [9.282, 7.874, 18.883], [3.196, 4.404, 19.028], [2.58, 9.671, 21.022], [8.244, 0.7, 17.06], [8.878, 7.807, 14.776], [9.232, 0.657, 15.687], [5.802, 0.797, 16.06], [4.9, 5.486, 15.534], [3.382, 5.626, 15.665], [4.397, 4.014, 18.137], [2.395, 3.332, 12.155], [9.674, 2.383, 15.696], [5.508, 4.842, 11.409], [7.452, 9.746, 19.161], [8.264, 8.066, 16.945], [6.8, 1.3, 13.339], [0.027, 5.952, 12.18], [6.704, 2.709, 17.149], [8.934, 4.28, 15.004], [2.553, 5.113, 14.332], [1.892, 9.968, 14.03], [6.751, 3.598, 15.075]]}, "structure_after_r2SCAN": {"cell_angstrom": [10.5, 10.5, 29.0], "elements": "O O Si O Si Si Si O O O O Si O O O O O O O Si O Si O Si O Si Si O O Si O Si O O O O O Si O O Si O Si Si O O Si O O O O Si Si O O O Si O Si O O O O O O O O Si O Si Si O O O O O Hf O O Hf Hf Hf O O Hf O O O O O Hf O O Hf Hf Hf Hf O O O O O Hf O Hf O O O Hf O O O O O O O Hf Hf Hf Hf Hf O Hf Hf O O O O O O Hf O O Hf O O O Hf O O Hf O O O Y Be O O Be Be O O Be O O O O Y Y O Y O", "tags": "101011100100100101101010100100100100001110111010000001001110011101100010112121111111211222211212121111211221211222221111112121111111211112211111111111111111111111", "positions_angstrom": [[3.287, 1.463, 10.164], [4.858, 1.587, 7.739], [4.992, 6.789, 9.656], [4.294, 5.002, 6.817], [9.613, 1.52, 10.926], [2.122, 1.768, 11.276], [0.854, 1.587, 15.615], [9.667, 4.363, 6.222], [8.791, 8.791, 8.365], [0.64, 1.95, 10.642], [9.619, 6.216, 7.885], [8.195, 3.984, 6.842], [4.453, 5.802, 10.772], [8.882, 0.385, 5.27], [7.023, 5.058, 6.486], [8.669, 2.807, 10.873], [2.601, 3.229, 6.006], [2.077, 0.578, 12.323], [6.292, 3.823, 10.362], [2.325, 1.642, 6.106], [7.873, 5.85, 18.935], [7.65, 1.052, 6.116], [2.964, 7.492, 12.966], [9.894, 7.629, 8.621], [5.883, 7.566, 13.076], [5.708, 5.776, 7.074], [1.197, 8.036, 6.346], [7.432, 5.692, 14.876], [0.794, 8.129, 7.943], [0.125, 5.529, 6.791], [6.075, 7.821, 10.443], [8.999, 10.402, 8.371], [2.305, 1.253, 7.71], [5.825, 4.739, 12.813], [0.942, 1.291, 5.364], [7.701, 0.554, 7.668], [5.988, 5.991, 8.662], [3.509, 1.893, 8.616], [7.513, 9.419, 11.961], [8.262, 7.062, 12.236], [6.135, 4.674, 14.339], [0.524, 9.231, 5.493], [6.869, 7.953, 11.83], [4.397, 8.082, 13.491], [1.473, 2.576, 14.48], [8.339, 3.732, 8.439], [2.735, 3.257, 13.684], [3.242, 3.494, 8.626], [4.696, 9.592, 7.182], [5.389, 7.23, 6.412], [7.774, 2.646, 6.063], [4.857, 0.524, 6.481], [4.173, 8.086, 7.09], [8.45, 5.319, 10.412], [3.883, 7.493, 8.584], [3.593, 0.827, 5.497], [7.819, 3.883, 9.978], [0.46, 7.991, 13.817], [9.355, 6.34, 11.185], [1.544, 5.079, 7.451], [6.196, 0.616, 5.583], [9.37, 0.824, 12.397], [4.175, 2.632, 13.972], [9.986, 7.464, 10.222], [0.556, 6.672, 5.725], [9.177, 0.396, 9.87], [3.327, 7.39, 18.976], [10.387, 0.167, 5.85], [2.803, 8.039, 6.229], [2.924, 4.26, 7.221], [8.062, 0.043, 12.992], [10.269, 0.291, 7.461], [5.164, 2.258, 20.275], [8.616, 0.42, 20.738], [6.236, 4.002, 21.698], [3.242, 0.386, 15.09], [1.961, 5.749, 22.675], [5.214, 5.756, 20.28], [8.426, 4.106, 16.917], [1.891, 5.742, 18.784], [3.902, 7.766, 17.064], [5.038, 0.835, 14.056], [4.403, 9.666, 13.107], [8.677, 7.554, 20.656], [9.646, 0.5, 22.453], [0.67, 0.527, 19.623], [10.115, 2.297, 18.278], [6.234, 0.502, 21.706], [8.432, 2.25, 22.8], [3.291, 7.5, 22.636], [7.124, 5.755, 21.08], [2.43, 9.196, 17.188], [0.486, 0.027, 15.315], [1.961, 9.246, 22.679], [4.24, 7.492, 20.839], [7.125, 2.251, 21.08], [1.616, 2.219, 19.009], [8.43, 5.744, 22.795], [7.651, 2.073, 19.049], [10.175, 9.269, 18.232], [3.124, 0.587, 18.979], [4.186, 7.984, 15.093], [9.648, 4.0, 22.44], [4.965, 9.509, 17.68], [3.762, 0.487, 16.984], [3.287, 0.498, 22.626], [0.21, 2.242, 21.737], [5.885, 4.249, 17.864], [7.124, 9.252, 21.083], [8.635, 4.022, 20.666], [0.836, 7.434, 19.461], [8.43, 9.246, 22.806], [0.209, 5.748, 21.739], [0.208, 9.246, 21.748], [6.234, 7.502, 21.707], [0.921, 3.995, 23.513], [4.218, 4.015, 20.818], [4.214, 0.51, 20.81], [6.874, 9.238, 17.112], [9.389, 4.124, 18.734], [1.288, 6.26, 13.407], [5.89, 7.333, 17.231], [9.646, 7.5, 22.449], [6.922, 5.655, 17.037], [3.289, 4.002, 22.625], [2.714, 5.704, 20.795], [2.696, 2.296, 20.832], [1.788, 1.752, 16.962], [8.545, 9.832, 14.409], [4.634, 2.245, 17.217], [1.62, 9.29, 19.033], [10.374, 5.781, 17.956], [0.921, 0.5, 23.522], [9.218, 0.54, 18.788], [0.848, 4.083, 19.461], [10.31, 5.639, 14.667], [2.831, 5.951, 16.809], [1.96, 2.247, 22.673], [0.92, 7.495, 23.52], [5.165, 9.253, 20.348], [9.396, 7.457, 18.672], [3.316, 3.957, 18.826], [2.705, 9.236, 20.827], [8.339, 0.29, 16.876], [8.981, 7.46, 14.577], [9.324, 0.295, 15.516], [5.865, 0.372, 15.839], [5.034, 5.166, 15.452], [3.503, 5.295, 15.539], [4.526, 3.565, 17.951], [2.418, 3.184, 12.099], [9.741, 1.999, 15.537], [5.446, 4.709, 11.3], [7.58, 9.304, 18.969], [8.364, 7.665, 16.75], [6.834, 1.031, 13.23], [0.101, 5.692, 11.974], [6.83, 2.28, 16.927], [9.042, 3.912, 14.814], [2.669, 4.828, 14.25], [1.96, 9.646, 13.798], [6.837, 3.282, 14.89]]}, "run_times": ["melt and quench of 2 cells with the learned potential PET-MAD, 64 runs (162 atoms): 2,547 to 5,842 s each on 4 vCPUs (AMD EPYC, Intel Xeon).", "r²SCAN relaxation, 128 runs (162 atoms): 96 to 943 s each on 16 vCPUs (AMD EPYC, Intel Xeon).", "HSE06 single point, 4 runs (162 atoms): 410 to 901 s each on 16 vCPUs (AMD EPYC, Intel Xeon)."]}